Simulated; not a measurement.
{"formula": "Ba2MgAg3Al4", "space_group": "P-4m2", "property": "Bader charges", "method": {"name": "r²SCAN, with Bader's analysis of the density", "program": "our DFT code", "known_error": "In our tests on over 100 crystals, our DFT code's and VASP's mean charges of an element differed by 0.01 e in the median, and by about 0.3 e at most, in perchlorates, where our DFT code's match a calculation with all the electrons."}, "notes": ["Sites are numbered by element in the order of the structure's list, and are given only where an element's atoms differ by 0.05 e or more.", "A Bader charge is not an oxidation state: in a salt it's usually smaller, and in an alloy it also counts how the atoms share the space.", "Our own script averages the atoms' charges, and gives any maximum of the density on a bond between two like atoms of a non-metal or metalloid to those atoms.", "Electrons between the atoms, as in an electride, count as an atom's unless the density has a maximum there."], "values": {"mean_charges_e": {"Ba": 1.21, "Mg": 1.34, "Ag": -1.45, "Al": 0.15}, "charges_of_unlike_sites_e": {"Ag1": -1.21, "Ag2": -1.57, "Al1": 0.74, "Al2": 0.76, "Al3": -0.45}, "mean_basin_volumes_Å3": {"Ba": 27.2, "Mg": 8.9, "Ag": 30.9, "Al": 22.1}}, "structure": {"cell": {"a": 4.628, "c": 11.404}, "sites": [["Ba", "2g", 0, 0.5, 0.2556], ["Mg", "1a", 0, 0, 0], ["Ag", "1b", 0.5, 0.5, 0], ["Ag", "2g", 0, 0.5, 0.6213], ["Al", "1c", 0.5, 0.5, 0.5], ["Al", "1d", 0, 0, 0.5], ["Al", "2g", 0, 0.5, 0.8624]], "relaxed_in": "r²SCAN", "starting_structure": "a calculated one from the Alexandria database"}, "ground_state": {"method": "r²SCAN", "program": "our DFT code", "energy_above_hull_meV_per_atom": 107, "magnetic_order": "none"}, "run_times": {"this_property": ["Our DFT code, r²SCAN single point with Bader charges (10 atoms, 384 k-points): 25 s on 4 vCPUs (AMD EPYC)."]}}